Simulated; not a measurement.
{"formula": "Sr2S", "space_group": "P4/nmm", "property": "band gap", "method": {"name": "HSE06, without phonons or spin–orbit coupling", "program": "dft", "known_error": "In our tests HSE06 left no gap in two magnets that are measured to have one of about 1 eV or more."}, "notes": ["The calculation keeps the crystal's symmetry, so it could miss a gap that needs orbitals or charges to order, or atoms to pair."], "caution": "The crystal's structure or ground state is in some doubt; see the notes after the results.", "structure": {"origin_choice": 2, "cell": {"a": 4.271, "c": 11.941}, "sites": [["Sr", "2c", 0.25, 0.25, 0.1215], ["Sr", "2c", 0.25, 0.25, 0.6243], ["S", "2c", 0.25, 0.25, 0.3745]], "relaxed_in": "r²SCAN+rVV10", "starting_structure": "a calculated one from the Open Quantum Materials Database"}, "values": {"band_gap_eV": 0.0}, "ground_state": {"method": "r²SCAN+rVV10", "program": "dft", "energy_above_hull_meV_per_atom": 76, "band_gap_eV": 0.0, "magnetic_order": "ferromagnetic", "kind_of_order_is_decided_in_this_method": false}, "notes_on_the_results": {"notes": ["It isn't counted as a half-metal in HSE06: the majority spin has a gap of 0.15 eV, but the Fermi level lies at or beyond its upper edge.", "The remaining notes are on the crystal's structure and ground state.", "The magnetic order is undecided, since the lowest states are too close to rank with confidence. DFT often gives a metal weak moments that the real one lacks, so this one's may not be real."]}, "run_times": {"this_property": ["HSE06 single point with band energies (6 atoms, 147 k-points, bands at 13 k-points, spin-polarised): 63 s on 16 vCPUs (AMD EPYC)."]}}